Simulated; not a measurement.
{"formula": "Nb6RuAu", "space_group": "Pm-3", "property": "Mössbauer parameters", "of": {"nucleus": "99Ru"}, "method": {"name": "r²SCAN", "program": "dft", "known_error": "In our tests its isomer shifts missed 11 measured ones by 0.06 mm/s on average, of a range of 1.9."}, "notes": ["The parameters are for atoms at rest. Velocities are for the γ ray of 89.4 keV.", "The isomer shift is against Ru metal, from the density at the nucleus by a straight line that is fitted to the measured shifts of 11 sites. Four of those are complex ions, which we calculated in salts of our own choice.", "The values leave out spin–orbit coupling."], "structure": {"cell": {"a": 5.178}, "sites": [["Nb", "6f", 0.2449, 0, 0.5], ["Ru", "1a", 0, 0, 0], ["Au", "1b", 0.5, 0.5, 0.5]], "relaxed_in": "r²SCAN", "starting_structure": "a calculated one, made by putting other elements into a structure from the Materials Project or the Crystallography Open Database and relaxing it with the learned potential PET-OMat"}, "values": {"sites": {"Ru": {"isomer_shift_mm_per_s": 0.15, "quadrupole_coupling_mm_per_s": 0}}}, "ground_state": {"method": "r²SCAN", "program": "dft", "energy_above_hull_meV_per_atom": 0, "magnetic_order": "none"}, "notes_on_the_results": {"notes": ["By Löwdin's projections, Ru's d orbitals hold 7.21 electrons. These counts move charge from anions to cations, so they compare only between sites with like neighbours, and to about 0.03 electron."]}, "run_times": {"this_property": ["r²SCAN single point with electric field gradients (8 atoms, 2,662 k-points): 9 s on 16 vCPUs (AMD EPYC).", "r²SCAN single point with electric field gradients (8 atoms, 1,372 k-points): 17 s on 4 vCPUs (AMD EPYC).", "r²SCAN single point (8 atoms, 686 k-points): 13 s on 4 vCPUs (AMD EPYC).", "Together these used 4.4 vCPU-minutes."]}}